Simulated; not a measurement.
{"formula": "Na2AuSb2", "space_group": "C2/m", "property": "Mössbauer parameters", "of": {"nucleus": "121Sb"}, "method": {"name": "r²SCAN+rVV10", "program": "dft", "known_error": "In our tests its isomer shifts missed 16 measured ones by 0.5 mm/s on average, and its quadrupole couplings missed 83 measured ones of various elements, three of them Sb's, by 10% in the median."}, "notes": ["The parameters are for atoms at rest. Velocities are for the γ ray of 37.13 keV. The coupling is eQVzz, for the ground level's tabulated quadrupole moment Q of −543 mb (Stone, IAEA, INDC(NDS)-0833, 2021). A site's number counts its element's sites in the structure's order.", "The isomer shift is against InSb, from the density at the nucleus by a straight line that is fitted to the measured shifts of 16 sites. In our tests that line put InSb itself at +0.47 mm/s, and not at zero. How well it ranks similar crystals hasn't been tested.", "Spin–orbit coupling is left out, which can move the gradients at and beside Au and Sb. In our tests it moved some heavy elements' by next to nothing, and Bi's in Bi₂Se₃ by over half."], "values": {"sites": {"Sb1": {"isomer_shift_mm_per_s": -0.58, "quadrupole_coupling_mm_per_s": -7.63, "Vzz_1e21_V_per_m2": 17.4, "asymmetry": 0.11, "Vzz_axis": "at 67° to its shortest bond (to Au)"}, "Sb2": {"isomer_shift_mm_per_s": -0.19, "quadrupole_coupling_mm_per_s": -9.9, "Vzz_1e21_V_per_m2": 22.6, "asymmetry": 0.31, "Vzz_axis": "along c"}}, "mean_isomer_shift_mm_per_s": -0.38}, "structure": {"cell": {"a": 11.227, "b": 4.656, "c": 11.124, "beta": 117.67}, "sites": [["Na", "4i", 0.0005, 0, 0.3205], ["Na", "4i", 0.1871, 0, 0.1112], ["Au", "4i", 0.278, 0, 0.6633], ["Sb", "4i", 0.358, 0, 0.4465], ["Sb", "4i", 0.4782, 0, 0.1143]], "relaxed_in": "r²SCAN+rVV10", "starting_structure": "a calculated one from the Alexandria database"}, "ground_state": {"method": "r²SCAN+rVV10", "program": "dft", "energy_above_hull_meV_per_atom": 18, "magnetic_order": "none"}, "notes_on_the_results": {"notes": ["By Löwdin's projections, Sb1's valence shell holds 1.76 s and 3.80 p electrons, of which the p orbital along the axis of Vzz holds 1.06 electrons, and the two across it 1.37 each on average; Sb2's valence shell holds 1.73 s and 3.97 p electrons, of which the p orbital along the axis of Vzz holds 1.05 electrons, and the two across it 1.46 each on average. These counts move charge from anions to cations, so they compare only between sites with like neighbours, and to about 0.03 electron. In our tests such counts followed large changes of a gradient, but not always those of about 10%. In a few test crystals an s electron was worth about −19 mm/s of shift, and a p electron +1."]}, "run_times": {"this_property": ["r²SCAN+rVV10 single point with electric field gradients, 2 runs (10 atoms): 41 s (882 k-points) and 62 s (1,701 k-points) on 16 vCPUs (Intel Xeon).", "r²SCAN+rVV10 single point (10 atoms, 450 k-points): 38 s on 16 vCPUs (Intel Xeon).", "Together these used 38 vCPU-minutes."]}}